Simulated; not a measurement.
{"formula": "Na2LaSbS4", "space_group": "Imma", "property": "spin–orbit splittings at the band edges", "method": {"name": "r²SCAN with spin–orbit coupling", "program": "dft", "known_error": "In our tests on 11 semiconductors with no atom heavier than tellurium, r²SCAN's split-off energies were typically 5% under the measured ones (in Carrier and Wei, arXiv:cond-mat/0403409), while its gaps are usually too narrow, and its spin splittings have had only one test against measurement (Sakano et al., arXiv:1205.3005)."}, "notes": ["The bands, and so the gap, were made self-consistent with spin–orbit coupling, with no atom moved.", "The crystal has an inversion, which with time reversal keeps every level twofold, so no band's spins are split.", "Coordinates of k are in the reciprocal axes of the conventional cell.", "The remaining notes are on the crystal's structure and ground state.", "The gap in r²SCAN is typically 20 to 30% too narrow, by our tests."], "structure": {"cell": {"a": 8.036, "b": 8.335, "c": 11.568}, "sites": [["Na", "4a", 0, 0, 0], ["Na", "4c", 0.25, 0.25, 0.25], ["La", "4b", 0, 0, 0.5], ["Sb", "4d", 0.25, 0.25, 0.75], ["S", "8h", 0, 0.0169, 0.7488], ["S", "8i", 0.2462, 0.25, 0.5096]], "relaxed_in": "r²SCAN", "starting_structure": "a calculated one from the Alexandria database"}, "values": {"r²SCAN_gap_without_the_coupling_eV": 1.78, "r²SCAN_gap_with_the_coupling_eV": 1.73, "valence_top_at": "zone-boundary point k = (0, 0, 1)", "conduction_bottom_at": "zone-boundary point k = (0, 0.5, 0.5)", "valence_spin_splitting_meV": 0, "valence_spin_splitting_coefficient_α_eV_Å": 0, "conduction_spin_splitting_meV": 0, "conduction_spin_splitting_coefficient_α_eV_Å": 0}, "ground_state": {"method": "r²SCAN", "program": "dft", "energy_above_hull_meV_per_atom": 35, "magnetic_order": "none"}, "notes_on_the_results": {"notes": ["Without the coupling, neither edge is a threefold level that lies clear of the other bands, so no split-off energy is given."]}, "run_times": {"this_property": ["r²SCAN+SOC single point with band energies (16 atoms, 3×3×3 k-mesh, with a search for the band edges over many further k-points): 17 s on 16 vCPUs (Intel Xeon)."]}}